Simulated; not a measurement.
{"formula": "BaMo3O10", "space_group": "P2_1/c", "property": "surface energy and band edges", "of": {"face": "(0 0 1)", "termination": "half a plane of O, with half a plane of O at 0.31 Å, O at 1.21 Å, MoO at 1.41 Å, Mo at 1.63 Å, 2 O at 1.88 Å, Mo at 2.14 Å, 2 O at 2.52 Å, Ba at 2.84 Å, O at 2.99 Å, O at 3.70 Å, O at 3.92 Å, O at 4.63 Å, Ba at 4.78 Å, 2 O at 5.10 Å, Mo at 5.48 Å, 2 O at 5.74 Å, Mo at 5.99 Å, MoO at 6.21 Å, O at 6.41 Å and 2 O at 7.29 Å beneath it as cut"}, "method": {"name": "r²SCAN on a slab", "program": "dft"}, "notes": ["The cut isn't flat, but goes round some atoms.", "The cut breaks 7.5 Mo–O (2.12 to 2.44 Å) and 3.7 Ba–O (2.66 Å) bonds per nm², for the two new faces together.", "The slab is bare and stoichiometric. A learned potential (PET-OMat) chose its cut and starting positions, from which r²SCAN relaxed it.", "The remaining notes are on the crystal's structure and ground state.", "The gap in r²SCAN is typically 20 to 30% too narrow, by our tests."], "caution": "Some of these results are doubtful; see the notes after them.", "structure": {"cell": {"a": 7.063, "b": 7.571, "c": 15.136, "beta": 106.34}, "sites": [["Ba", "4e", 0.1779, 0.1276, 0.3165], ["Mo", "4e", 0.2817, 0.1371, 0.6002], ["Mo", "4e", 0.3296, 0.6474, 0.6348], ["Mo", "4e", 0.3479, 0.6276, 0.4148], ["O", "4e", 0.1068, 0.1468, 0.6607], ["O", "4e", 0.111, 0.6113, 0.6617], ["O", "4e", 0.1464, 0.1297, 0.4877], ["O", "4e", 0.189, 0.6153, 0.3066], ["O", "4e", 0.1961, 0.636, 0.4909], ["O", "4e", 0.3439, 0.6127, 0.1195], ["O", "4e", 0.3663, 0.1205, 0.1149], ["O", "4e", 0.4318, 0.1128, 0.929], ["O", "4e", 0.4332, 0.6394, 0.9157], ["O", "4e", 0.4953, 0.135, 0.7577]], "relaxed_in": "r²SCAN", "starting_structure": "a calculated one from the Materials Project", "slab": {"atoms": 56, "thickness_A": 14.5, "surface_cell": {"a": 7.06, "b": 7.57, "gamma": 90.0}}}, "values": {"surface_energy_J_per_m2": null, "ionisation_energy_eV": null, "electron_affinity_eV": null}, "ground_state": {"method": "r²SCAN", "program": "dft", "energy_above_hull_meV_per_atom": 6, "magnetic_order": "none"}, "notes_on_the_results": {"notes": ["More than 3.5 Å below the face, neighbouring atoms move 0.5 Å against each other as the slab relaxes, so it may no longer be a piece of this crystal. So its figures are unreliable, and none is given as a value.", "The remaining notes are on the crystal's structure and ground state.", "The crystal's relaxation began in space group P2_1 with 56 atoms in the primitive cell, and ended within 0.03 Å of the higher symmetry of space group P2_1/c."], "on_the_method": {"known_error": "None applies, since it gives no value."}}, "run_times": {"this_property": ["The learned potential PET-OMat, first guess at the structure, which DFT may not use (56 atoms): 24 s on 4 vCPUs (AMD EPYC).", "The learned potential PET-OMat, screening and relaxations of candidate slabs, 4 runs: from 6.0 min (at most 128 atoms, 1 face) to 15 min (at most 200 atoms, 4 faces) on 16 vCPUs, summing to 41 min.", "r²SCAN relaxation in a fixed cell, 9 runs (cell with vacuum): from 45 s (56 atoms, 9 k-points, 9 steps) to 5.2 min (168 atoms, 6 k-points, 8 steps) on 16 vCPUs (AMD EPYC), summing to 26 min.", "r²SCAN single point, 15 runs: from 18 s (56 atoms, 18 k-points) to 2.5 min (168 atoms, 6 k-points, cell with vacuum) on 16 vCPUs (AMD EPYC), summing to 14 min.", "r²SCAN single point (56 atoms, 4 k-points, cell with vacuum): 37 s on 4 vCPUs (AMD EPYC).", "r²SCAN single point with band energies, 6 runs: from 15 s (56 atoms, 12 k-points, bands at 1 k-point) to 6.4 min (168 atoms, 6 k-points, bands at 14 k-points, cell with vacuum) on 16 vCPUs (AMD EPYC), summing to 19 min.", "HSE06 single point with band energies (56 atoms, 18 k-points, bands at 2 k-points): 83 s on 32 vCPUs (AMD EPYC).", "HSE06 single point, 3 runs (112 atoms, 2 k-points, cell with vacuum): 19 to 72 min each on 32 vCPUs, summing to 2.6 h.", "HSE06 single point (56 atoms, 4 k-points, cell with vacuum): 18 min on 16 vCPUs (AMD EPYC).", "Together these used 116 vCPU-hours.", "These runs were for 5 cuts of its faces together."]}}